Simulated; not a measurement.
{"formula": "Cu3SbS2", "space_group": "C2/m", "property": "Bader charges", "method": {"name": "r²SCAN, with Bader's analysis of the density", "program": "our DFT code", "known_error": "In our tests on over 100 crystals, our DFT code's and VASP's mean charges of an element differed by 0.01 e in the median, and by about 0.3 e at most, in perchlorates, where our DFT code's match a calculation with all the electrons."}, "notes": ["Sites are numbered by element in the order of the structure's list, and are given only where an element's atoms differ by 0.05 e or more.", "A Bader charge is not an oxidation state: in a salt it's usually smaller, and in an alloy it also counts how the atoms share the space.", "Our own script averages the atoms' charges, and gives any maximum of the density on a bond between two like atoms of a non-metal or metalloid to those atoms.", "Electrons between the atoms, as in an electride, count as an atom's unless the density has a maximum there.", "The values leave out spin–orbit coupling."], "structure": {"cell": {"a": 20.608, "b": 3.813, "c": 5.924, "beta": 106.2}, "sites": [["Cu", "4i", 0.0527, 0, 0.1912], ["Cu", "4i", 0.2723, 0, 0.2044], ["Cu", "4i", 0.3867, 0, 0.1064], ["Sb", "4i", 0.3743, 0, 0.5701], ["S", "4i", 0.0564, 0, 0.8077], ["S", "4i", 0.2865, 0, 0.8086]], "relaxed_in": "r²SCAN", "starting_structure": "a calculated one from the Alexandria database"}, "values": {"mean_charges_e": {"Cu": 0.4, "Sb": 0.41, "S": -0.81}, "charges_of_unlike_sites_e": {"Cu1": 0.3, "Cu2": 0.43, "Cu3": 0.47}, "mean_basin_volumes_Å3": {"Cu": 13.6, "Sb": 26.1, "S": 22.3}}, "ground_state": {"method": "r²SCAN", "program": "our DFT code", "energy_above_hull_meV_per_atom": 98, "magnetic_order": "none"}, "run_times": {"this_property": ["Our DFT code, r²SCAN single point with Bader charges (12 atoms, 405 k-points): 55 s on 16 vCPUs (Intel Xeon)."]}}